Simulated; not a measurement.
{"step": "a step that breaks Hf46–F268, O133–Si171, Si152–F268, Si161–O249 and Si163–H269 and forms Si161–H269 and Si163–F268, which the search gave in place of Si–Si + HF → Si–F + H–Si", "site": "a vacancy of O", "place": "2.2 Å into the amorphous SiO₂ from interface 1, monoclinic HfO₂(001) under amorphous SiO₂", "stack": "monoclinic HfO₂(001) on amorphous SiO₂", "model": "The clean cell has 267 atoms and is 11.5 × 11.6 Å in the plane. It repeats 13 Å of monoclinic HfO₂ and 14 Å of amorphous SiO₂, with no vacuum. The periodic stack has 13 Å of monoclinic HfO₂(001), at its own lattice, and 14 Å of amorphous SiO₂, with two abrupt interfaces and no hydrogen. The glass was melted and quenched between the crystal's faces, with springs to keep the crystal whole, on the learned potential NEP89, and then annealed on the learned potential PET-MAD, while a restraint kept the layers from polarising along the normal. This one was chosen from 8 that r²SCAN relaxed, by their energies, gaps, built-in fields and odd coordinations. r²SCAN aged it by keeping whichever of 377 local disturbances lowered it, and relaxed its atoms and its period. It is one model of many possible local structures.", "method": "Plane-wave PAW DFT in our DFT code, with waves that fade out about a cutoff of 510 eV and end at 561, the one k-point (¼, ¼, ¼) and 0.01 eV of Gaussian smearing. A model of springs sketched routes for this step, with its possible partners and the sides from which they meet. PET-MAD and another learned potential followed those, and proposed 6 routes. The meta-GGA r²SCAN took a single point at each one's top, and relaxed the ends of each, with all atoms free in a fixed lattice. It ran a climbing-image nudged elastic band of five inner images on 1 of them. The screened hybrid HSE06 then relaxed that route's ends and band again. The values in the double range-separated hybrid HISS are single points on HSE06's structures. The values in r²SCAN+rVV10 and the GGA RPBE are single points on r²SCAN's structures. The periodic images of each stage's fitted dipole are removed by this study's own model of layered dielectrics. Every functional's start, top and end were solved with a search for lower electronic states. This is one step at one site of one model, and another mechanism can be lower. The energies have no vibrations, tunnelling or temperature.", "known_errors": "Against 10 measured activation energies of H₂'s reaction with dangling bonds and of the H's loss, with zero-point terms, HSE06 was 0.35 eV off on average (16% of their size). That missed our marks, but beat predicting no change between like cases. The others' mean misses were: HISS 0.36 eV (17%), r²SCAN 0.39 eV (18%). At the Si and Ge of a channel, its barriers counted from H₂ in the gas were on average 0.33 eV too low (21%), and its energies to free an H atom 0.48 eV too high (18%). Some of the measured barriers count from H₂ dissolved in the oxide, which could move that first error by 0.1 eV (6%) either way. Those are all in Si, SiGe, SiC or SiO₂, and no other material's, passivant's or step's energy was checked. In 162 cases drawn at random, a wider search from another seed found a top over 0.1 eV lower in r²SCAN for 11, by up to 1.05 eV (65% of its barrier). In 124 cases, VASP's r²SCAN barrier on the same structures differed by 0.01 eV on average (0.9%). A site alone was relaxed once from the clean stack's structure, with no search for lower forms. ", "notes": ["The path was begun for the named step, so a more direct one between these ends can be much lower.", "In HSE06 and r²SCAN the step between the relaxed ends differs from its name, as O133–Si171 also breaks, Si152–F268 also breaks, Si161–O249 also breaks, Si163–H269 also breaks, Si161–Si163 is parted at both ends and F268–H269 is parted at both ends."], "conventions": "The reaction energy is the end's less the start's. Each is this route's own local minimum, with the reactants or the products side by side, and their lowest form can lie well under it. Atoms keep their numbers in the clean stack, but for added ones and the site's own H, which follow those, and z runs across the layers. Each near atom is given in one periodic image, so a bond may cross the cell's edge. An IAO charge is an atom's charge in our DFT code's intrinsic atomic orbitals.", "bonds_in_HSE06": {"broken": ["Hf46–F268", "O133–Si171", "Si152–F268", "Si161–O249", "Si163–H269"], "formed": ["Si161–H269", "Si163–F268"]}, "barrier_eV": {"HSE06": 2.31, "HISS": 2.52, "r²SCAN": 2.2, "r²SCAN+rVV10": 2.2, "RPBE": 1.64}, "reverse_barrier_eV": {"HSE06": 0.42, "HISS": 0.44, "r²SCAN": 0.41, "r²SCAN+rVV10": 0.37, "RPBE": 0.37}, "reaction_energy_eV": {"HSE06": 1.89, "HISS": 2.08, "r²SCAN": 1.8, "r²SCAN+rVV10": 1.83, "RPBE": 1.26}, "eV over the neutral site alone and HF in the gas": {"start": {"HSE06": -3.38, "HISS": -3.79, "r²SCAN": -3.63, "r²SCAN+rVV10": -3.83, "RPBE": -2.27}, "top": {"HSE06": -1.07, "HISS": -1.28, "r²SCAN": -1.42, "r²SCAN+rVV10": -1.63, "RPBE": -0.63}, "end": {"HSE06": -1.49, "HISS": -1.71, "r²SCAN": -1.83, "r²SCAN+rVV10": -2.0, "RPBE": -1.01}}, "agreement_of_the_functionals": {"spread_of_the_barrier": "0.88 eV, or 38% of HSE06's barrier", "all_give_the_reaction_energy_one_sign": true}, "paths": {"HSE06": {"distance_along_it_angstrom": [0.0, 0.99, 1.85, 2.64, 3.48, 4.63, 5.82], "uncorrected_energy_eV": [0.0, 0.07, 0.34, 1.67, 2.33, 2.1, 1.89], "lengths_angstrom": {"Hf46–F268": [2.31, 2.31, 2.37, 2.48, 3.04, 3.24, 3.47], "O133–Si171": [2.12, 2.27, 2.37, 2.4, 2.42, 2.47, 2.51], "Si152–F268": [1.74, 1.74, 1.73, 2.19, 2.73, 3.08, 3.18], "Si161–Si163": [3.8, 3.74, 3.68, 3.6, 3.45, 3.63, 3.94], "Si161–O249": [1.7, 1.72, 1.73, 1.75, 1.78, 2.08, 2.64], "Si161–H269": [3.1, 2.96, 2.69, 2.49, 2.14, 1.48, 1.47], "Si163–F268": [3.3, 3.16, 2.99, 2.43, 1.76, 1.6, 1.59], "Si163–H269": [1.44, 1.44, 1.44, 1.46, 1.51, 2.24, 2.56]}}, "r²SCAN": {"distance_along_it_angstrom": [0.0, 1.11, 2.46, 3.65, 4.48, 5.32, 6.24], "uncorrected_energy_eV": [0.0, 0.07, 0.57, 2.22, 2.15, 1.9, 1.8], "lengths_angstrom": {"Hf46–F268": [2.29, 2.29, 2.29, 2.71, 3.05, 3.2, 3.41], "O133–Si171": [2.12, 2.28, 2.41, 2.44, 2.47, 2.5, 2.52], "Si152–F268": [1.75, 1.74, 1.77, 2.64, 2.91, 3.02, 3.13], "Si161–Si163": [3.79, 3.72, 3.57, 3.33, 3.39, 3.75, 3.92], "Si161–O249": [1.71, 1.72, 1.76, 1.81, 1.97, 2.46, 2.66], "Si161–H269": [3.09, 2.94, 2.45, 1.98, 1.55, 1.47, 1.47], "Si163–F268": [3.3, 3.14, 2.9, 1.83, 1.64, 1.6, 1.59], "Si163–H269": [1.44, 1.44, 1.44, 1.52, 1.93, 2.35, 2.54]}}}, "hydrogen's_vibrations_in_r²SCAN": {"moving_atoms_with_all_others_held": ["H269"], "harmonic_modes_per_cm": {"start": [847, 903, 2451], "top": [967, 1184, 1995], "end": [1017, 1058, 2299]}, "note": "The top's unstable mode needs atoms that are held here, so it isn't among these, and the top's zero-point term keeps a mode too many.", "zero_point_energy_to_add_eV": {"barrier": {"H": -0.003, "D": -0.002}, "reverse_barrier": {"H": -0.014, "D": -0.01}, "reaction_energy": {"H": 0.011, "D": 0.008}}}, "rates": {"about": "Estimates as (kT/h) exp(−barrier/kT), with any zero-point term above, and with no entropy or tunnelling. They are for atoms that already lie as at that end, so the supply of a reactant isn't in them. A barrier under 0.15 eV has none, nor has a path with no top between its ends, or an end that is held or that lies over a dip. The isotope ratio is from the harmonic partition functions of the modes above. An error of 0.1 eV is a factor of 18 at 125 °C, and of 6 at 400 °C.", "forward at 125 °C": {"log10_per_second": {"HSE06": -16.3, "HISS": -18.9, "r²SCAN": -14.9, "r²SCAN+rVV10": -14.9, "RPBE": -7.8}, "spread_in_decades": 11.1, "rate_over_that_with_D_for_every_moving_H": 1.1}, "forward at 400 °C": {"log10_per_second": {"HSE06": -4.1, "HISS": -5.7, "r²SCAN": -3.3, "r²SCAN+rVV10": -3.3, "RPBE": 0.9}, "spread_in_decades": 6.6, "rate_over_that_with_D_for_every_moving_H": 1.1}, "reverse at 125 °C": {"log10_per_second": {"HSE06": 7.8, "HISS": 7.5, "r²SCAN": 7.9, "r²SCAN+rVV10": 8.4, "RPBE": 8.4}, "spread_in_decades": 0.9, "rate_over_that_with_D_for_every_moving_H": 1.1}, "reverse at 400 °C": {"log10_per_second": {"HSE06": 10.1, "HISS": 10.0, "r²SCAN": 10.2, "r²SCAN+rVV10": 10.5, "RPBE": 10.5}, "spread_in_decades": 0.5, "rate_over_that_with_D_for_every_moving_H": 1.1}}, "electrons_in_HSE06": {"gap of monoclinic HfO₂, eV": 5.68, "start": {"iao_charges": {"F268": -0.52, "H269": -0.16, "Si163": 1.56, "Si161": 1.71}, "localised orbitals over the valence edge of monoclinic HfO₂": [{"eV": -0.17, "spin": "both", "filling": 1.0, "largest_shares": {"H269": 0.24, "O240": 0.11, "O197": 0.06, "O267": 0.05}}]}, "top": {"iao_charges": {"F268": -0.59, "H269": -0.26, "Si163": 1.63, "Si161": 1.68}, "localised orbitals over the valence edge of monoclinic HfO₂": [{"eV": 1.39, "spin": "both", "filling": 1.0, "largest_shares": {"H269": 0.39, "O202": 0.16, "O267": 0.13, "F268": 0.1}}]}, "end": {"iao_charges": {"F268": -0.54, "H269": -0.23, "Si163": 1.91, "Si161": 1.48}, "localised orbitals over the valence edge of monoclinic HfO₂": [{"eV": 0.87, "spin": "both", "filling": 1.0, "largest_shares": {"H269": 0.42, "O267": 0.17, "O249": 0.08, "O146": 0.07}}]}}, "ends_in_HSE06": {"start": [{"atom": "F268", "bonds_angstrom": {"Si152": 1.738, "Hf46": 2.306}, "bond_angles_degrees": [100.0]}, {"atom": "H269", "bonds_angstrom": {"Si163": 1.441}}, {"atom": "Si163", "bonds_angstrom": {"H269": 1.441, "O197": 1.604, "O240": 1.613, "O202": 1.642}, "bond_angles_degrees": [107.7, 108.9, 109.1, 109.2, 110.4, 111.5]}, {"atom": "Si161", "bonds_angstrom": {"O267": 1.662, "O249": 1.704, "O149": 1.705, "O191": 1.708, "O146": 1.786}}], "end": [{"atom": "F268", "bonds_angstrom": {"Si163": 1.587}}, {"atom": "H269", "bonds_angstrom": {"Si161": 1.466}}, {"atom": "Si163", "bonds_angstrom": {"O197": 1.581, "F268": 1.587, "O240": 1.602, "O202": 1.617}, "bond_angles_degrees": [102.9, 106.6, 108.8, 110.1, 112.1, 116.2]}, {"atom": "Si161", "bonds_angstrom": {"H269": 1.466, "O149": 1.666, "O267": 1.67, "O146": 1.775, "O191": 1.835}}]}, "near_atoms_in_HSE06_angstrom": {"start": {"H269": [-0.99, -0.02, 0.26], "Si163": [-0.98, -1.28, 0.95], "F268": [-2.05, 0.81, -1.37], "O267": [1.4, 0.5, -0.02], "Si161": [1.48, 0.07, -1.63], "O202": [0.3, -2.21, 0.48], "O240": [-0.86, -0.98, 2.53], "O249": [0.13, -0.75, -2.28], "Si184": [1.87, -2.21, 0.19], "O146": [2.23, -1.52, -1.27], "O149": [0.91, 1.56, -2.23], "O215": [2.67, -1.34, 1.29], "Si178": [2.69, 0.25, 0.92], "O197": [-2.34, -2.07, 0.62], "Hf46": [-0.75, 0.87, -3.27], "O227": [-1.65, 2.64, -2.65], "Si170": [-1.33, -0.34, 3.92], "O191": [2.79, 0.28, -2.7], "O237": [-3.14, 2.55, 0.06], "O242": [3.87, 0.65, -0.07], "Si152": [-2.95, 2.29, -1.57], "O122": [-2.48, 0.07, -3.94], "Si155": [-3.32, -3.35, 0.66], "Hf44": [2.36, 2.07, -3.72], "O233": [-4.18, 1.42, -2.35], "O135": [2.68, 3.69, -2.37], "Hf49": [3.84, -1.43, -3.15], "Si171": [4.12, 4.03, -1.68], "O133": [3.29, -5.54, -1.97]}, "top, those over 0.1 Å from the start": {"H269": [0.0, 0.0, 0.0], "Si163": [-1.12, -0.89, 0.48], "F268": [-1.98, 0.11, -0.68], "O267": [1.92, 0.92, -0.13], "Si161": [1.47, 0.16, -1.55], "O202": [-0.03, -2.24, 0.38], "O240": [-1.13, -0.33, 2.04], "O249": [0.14, -0.68, -2.38], "Si184": [1.56, -2.17, 0.24], "O146": [2.04, -1.43, -1.16], "O215": [2.25, -1.26, 1.4], "Si178": [2.87, 0.17, 0.94], "O197": [-2.47, -1.84, 0.51], "O227": [-1.71, 2.49, -2.38], "Si170": [-1.34, -0.22, 3.62], "O242": [4.19, -0.07, 0.06], "Si152": [-3.08, 2.48, -1.48], "Si155": [-3.28, -3.2, 0.65], "O233": [-4.13, 1.45, -2.27], "Si171": [4.09, 3.82, -1.6], "O133": [3.26, -5.44, -1.94]}, "end, those over 0.1 Å from the start": {"H269": [0.4, 0.27, -0.46], "Si163": [-1.27, -1.19, 0.83], "F268": [-1.73, -0.01, -0.14], "O267": [2.36, 1.34, -0.01], "Si161": [1.59, 0.54, -1.26], "O202": [0.04, -2.02, 0.37], "O240": [-1.02, -0.52, 2.26], "O249": [-0.31, -0.85, -2.45], "Si184": [1.63, -1.93, 0.16], "O146": [2.07, -1.17, -1.23], "O149": [0.89, 1.64, -2.3], "O215": [2.26, -1.04, 1.36], "Si178": [3.09, 0.33, 1.02], "O197": [-2.52, -2.15, 0.82], "Hf46": [-0.71, 0.8, -3.35], "O227": [-1.7, 2.45, -2.37], "Si170": [-1.35, -0.23, 3.81], "O191": [2.93, 0.54, -2.52], "O242": [4.34, -0.12, 0.11], "Si152": [-3.08, 2.52, -1.5], "O122": [-2.5, 0.16, -4.01], "Si155": [-3.44, -3.47, 0.72], "O233": [-4.12, 1.47, -2.27], "Hf49": [3.73, -1.23, -3.11], "Si171": [4.12, 3.83, -1.6], "O133": [3.28, -5.35, -1.93]}}, "run_times": ["r²SCAN relaxation in our DFT code (267 atoms): 128 s on 16 vCPUs (AMD EPYC).", "r²SCAN single point with a search for lower states in our DFT code, 5 runs (266 to 268 atoms): 174 to 538 s each on 32 vCPUs (AMD EPYC, Intel Xeon).", "sketches of the reaction's routes from a model of springs: 6 s on 2 vCPUs (AMD EPYC).", "searches for saddles and their ends with a learned potential, and not DFT (268 atoms): 79 s on one shared H100.", "r²SCAN single point in our DFT code, 6 runs (268 atoms): 124 to 181 s each on 16 vCPUs (AMD EPYC 9755, Intel Xeon, Intel Xeon 6975P-C).", "r²SCAN relaxation of a reaction's end in our DFT code, 13 runs (266 to 268 atoms): 240 to 587 s each on 16 vCPUs (AMD EPYC, Intel Xeon, Intel Xeon 6975P-C).", "search of the reaction's routes with the learned potential PET-MAD (268 atoms): 1,186 s on 16 vCPUs (AMD EPYC).", "r²SCAN elastic band in our DFT code (268 atoms): 779 s on 32 vCPUs (AMD EPYC).", "HSE06 relaxation in our DFT code (267 atoms): 445 s on 32 vCPUs (AMD EPYC).", "HSE06 single point with a search for lower states in our DFT code (267 atoms): 61 s on one H200.", "HSE06 relaxation of a reaction's end in our DFT code (268 atoms): 331 s on 32 vCPUs (AMD EPYC).", "HSE06 relaxation of a reaction's end in our DFT code, 2 runs (266 to 268 atoms): 20 to 26 s each on one H100.", "HSE06 elastic band in our DFT code (268 atoms): 135 s on one H100.", "HSE06 single point with a search for lower states in our DFT code, 4 runs (266 to 268 atoms): 64 to 68 s each on one H100.", "HISS single point with a search for lower states in our DFT code, 4 runs (266 to 268 atoms): 82 to 85 s each on one H100.", "HISS single point with a search for lower states in our DFT code (267 atoms): 89 s on one H200.", "RPBE single point with a search for lower states in our DFT code, 5 runs (266 to 268 atoms): 93 to 267 s each on 32 vCPUs (AMD EPYC, AMD EPYC 9755, Intel Xeon).", "r²SCAN+rVV10 single point with a search for lower states in our DFT code, 5 runs (266 to 268 atoms): 143 to 463 s each on 32 vCPUs (AMD EPYC, Intel Xeon).", "r²SCAN displacements of hydrogen in our DFT code, 3 runs (268 atoms): 421 to 442 s each on 16 vCPUs (AMD EPYC, Intel Xeon)."]}